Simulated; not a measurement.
{"formula": "Y5In2Sn", "space_group": "I4/mcm", "property": "magnetic moments under pressure", "method": {"name": "r²SCAN, from cells of slightly less and more volume with the shape and atoms relaxed, at 0 K", "program": "dft", "known_error": "In our tests of r²SCAN on three strongly magnetic metals, the net moment's fall with pressure was within 12% of the measured one in two of them, but three times too small in YFe₂, and in 29 crystals whose d ln m/d ln V was 1 or more, another meta-GGA found no magnetic order in half, and typically differed by a factor of two in the rest."}, "notes": ["The values leave out spin–orbit coupling."], "caution": "Some of these results are doubtful; see the notes after them.", "structure": {"cell": {"a": 8.099, "c": 14.092}, "sites": [["Y", "4c", 0, 0, 0], ["Y", "16l", 0.1616, 0.6616, 0.1502], ["In", "8h", 0.368, 0.868, 0], ["Sn", "4a", 0, 0, 0.25]], "relaxed_in": "r²SCAN", "starting_structure": "a calculated one from the Alexandria database"}, "values": {"log_moment_slope_with_log_volume": null, "hydrostatic_bulk_modulus_GPa": 56.3}, "ground_state": {"method": "r²SCAN", "program": "dft", "energy_above_hull_meV_per_atom": 38, "magnetic_order": "ferromagnetic", "kind_of_order_is_decided_in_this_method": false}, "notes_on_the_results": {"notes": ["With 2% less and more volume (steps of 0.02 in ln V), and the shape and atoms relaxed, in the same magnetic order, the pressure changes by +1.14 and −1.11 GPa, which is a bulk modulus of 56.3 GPa. Each 1% of volume changes a by 0.14% and c by 0.72%.", "The integral of the spin density's size, which is 0.18 μB per atom, changes by −6.01% when squeezed and by +3.55% when stretched. Those make no single slope, as where the spin state changes. The squeezed side alone gives a d ln m/d ln V of 3.00 and the stretched side 1.78, and neither counts as a result.", "The remaining notes are on the crystal's structure and ground state.", "The magnetic order is undecided, since the lowest states are too close to rank with confidence. DFT often gives a metal weak moments that the real one lacks, so this one's may not be real."]}, "run_times": {"this_property": ["r²SCAN relaxation in a fixed cell, 7 runs (16 atoms, 200 k-points, spin-polarised): from 49 s (1 step) to 4.1 min (3 steps) on 16 vCPUs (Intel Xeon), summing to 13 min."]}}